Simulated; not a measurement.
{"formula": "SrZrN2", "space_group": "P4/nmm", "property": "refractive index and optical absorption", "method": {"name": "r²SCAN by independent particles, moved to HSE06's gap, without excitons, local fields, phonons or spin–orbit coupling", "program": "dft", "known_error": "In our tests on 54 crystals with direct gaps over 1.2 eV, it missed the refractive index measured below the gap by 3% on average, while Abbe numbers were about a quarter too high, and absorption near the edge was often only half the measured."}, "notes": ["The onsets share the error of HSE06's gap. In our tests on 150 semiconductors to which it gave 1 to 4 eV, HSE06 missed the measured gap by 0.3 eV on average, and was up to about 1 eV too narrow in ionic ones.", "The remaining notes are on the crystal's structure and ground state.", "The gap in r²SCAN is typically 20 to 30% too narrow, by our tests."], "values": {"refractive_index_at_long_wavelengths": 2.44, "electronic_permittivity": 5.96, "refractive_index_at_589_nm": 2.63, "refractive_index_at_589_nm_by_polarisation": {"across c": 2.61, "along c": 2.68}, "birefringence_at_long_wavelengths": 0.14, "birefringence_at_589_nm": 0.072, "abbe_number": null, "onset_of_direct_absorption_at_1_per_μm_eV": 2.31, "onset_above_band_gap_eV": 0.0, "onset_of_direct_absorption_at_10_per_μm_eV": 3.6, "direct_absorption_at_589_nm_per_μm": 0, "efficiency_of_an_ideal_solar_cell_0.5_μm_thick_by_direct_absorption_percent": 15.8}, "structure": {"origin_choice": 2, "cell": {"a": 4.056, "c": 8.275}, "sites": [["Sr", "2c", 0.25, 0.25, 0.3579], ["Zr", "2c", 0.25, 0.25, 0.9052], ["N", "2a", 0.75, 0.25, 0], ["N", "2c", 0.25, 0.25, 0.6626]], "relaxed_in": "r²SCAN", "starting_structure": "a calculated one from the Materials Project"}, "ground_state": {"method": "r²SCAN", "program": "dft", "energy_above_hull_meV_per_atom": 0, "magnetic_order": "none"}, "notes_on_the_results": {"notes": ["Every transition is moved up by 0.61 eV, which makes the least direct gap 2.31 eV, as in HSE06. That is also its band gap.", "The transition across r²SCAN's least direct gap, at Γ, is allowed: its Kane energy 2|p|²/m is 2.20 eV, as a mean over polarisations (3.3 across c and 0.00 along c). That is summed over the 2 transitions within about 0.03 eV of the lowest.", "Some polarisation reaches 1 per μm at 2.31 eV, and at 3.50 eV all of them do, a spread of 1.19 eV. By axis, it is first reached at 2.31 eV across c and 3.50 eV along c.", "Up to 9 eV, the mean ε₂, smoothed, has 5 peaks, of which the lowest in energy and the most prominent are 0.93 at 2.5 eV, 8.1 at 5.6 eV, 7.4 at 6.5 eV and 7.7 at 8.1 eV.", "The mean index rises by 0.0859 from 656 to 486 nm, for an Abbe number of 19.0, which doesn't count, since the crystal absorbs at or near those wavelengths.", "Sunlight (AM1.5G) offers 8.8 mA/cm² above the band gap of 2.31 eV, of which a film 500 nm thick on a mirror, with no reflection at its front, absorbs 8.5. With only the radiative loss of a perfect absorber with that gap, a film's efficiency would be 15.8%."]}, "run_times": {"this_property": ["HSE06 single point with band energies (8 atoms, 64 k-points, bands at 1 k-point): 14 s on 16 vCPUs (AMD EPYC).", "r²SCAN single point with independent-particle optics, 2 runs (8 atoms, 128 k-points): 10 s (1 k-point for the optics, 33 empty bands) and 61 s (49 empty bands) on 4 vCPUs (AMD EPYC).", "Together these used 8.5 vCPU-minutes."]}}